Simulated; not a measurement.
{"formula": "BaCdPuO5", "space_group": "C2/c", "property": "refractive index and optical absorption", "method": {"name": "r²SCAN by independent particles, moved to HSE06's gap, without excitons, local fields, phonons or spin–orbit coupling", "program": "dft", "known_error": "We have no test on magnets, and in our tests on 54 other crystals with direct gaps over 1.2 eV, it missed the refractive index measured below the gap by 3% on average."}, "notes": ["Spin–orbit coupling, which is left out, splits a partly filled f shell, and may change the gap and this spectrum markedly.", "The onsets share the error of HSE06's gap. We have no test on such magnets, and in our tests on four magnetic dioxides of actinides HSE06 missed the measured gap by 0.3 eV on average.", "The remaining notes are on the crystal's structure and ground state.", "A partly filled 5f shell has several states in r²SCAN, and a calculation can end in one that is up to 0.1 eV per atom above the lowest, with another gap and another ranking of the magnetic orders.", "r²SCAN puts the filled 5f levels of plutonium too high and the empty ones too low, so the real gap may be much wider than r²SCAN's, as it was by 1.5 to 2 eV in our tests of three dioxides.", "With spin–orbit coupling a gap in r²SCAN is usually too narrow, so it needn't be nearer the real one than the gap without.", "r²SCAN can choose the wrong magnetic order, or give one to a crystal that really has none."], "caution": "Some of these results are doubtful; see the notes after them.", "structure": {"cell": {"a": 7.645, "b": 10.089, "c": 8.218, "beta": 116.98}, "sites": [["Ba", "4e", 0, 0.0685, 0.25], ["Cd", "4e", 0, 0.455, 0.25], ["Pu", "4c", 0.25, 0.25, 0], ["O", "4e", 0, 0.7997, 0.25], ["O", "8f", 0.0754, 0.297, 0.1053], ["O", "8f", 0.2326, 0.0519, 0.0757]], "relaxed_in": "r²SCAN", "starting_structure": "a calculated one from the Alexandria database"}, "values": {"refractive_index_at_long_wavelengths": 2.07, "electronic_permittivity": 4.28, "refractive_index_at_589_nm": 2.22, "refractive_index_at_589_nm_by_polarisation": {"nearly perpendicular to the ac plane": 2.09, "at 31° from c": 2.14, "at 58° from a": 2.4}, "birefringence_at_long_wavelengths": 0.108, "birefringence_at_589_nm": 0.31, "abbe_number": null, "onset_of_direct_absorption_at_1_per_μm_eV": 2.55, "onset_above_band_gap_eV": 0.0, "onset_of_direct_absorption_at_10_per_μm_eV": 2.59, "direct_absorption_at_589_nm_per_μm": 0, "efficiency_of_an_ideal_solar_cell_0.5_μm_thick_by_direct_absorption_percent": 9.5}, "ground_state": {"method": "r²SCAN", "program": "dft", "energy_above_hull_meV_per_atom": 95, "magnetic_order": "antiferromagnetic"}, "notes_on_the_results": {"notes": ["Every transition is moved up by 1.55 eV, which makes the least direct gap 2.55 eV, as in HSE06. That is also its band gap.", "The transition across r²SCAN's least direct gap is forbidden or nearly so: its Kane energy 2|p|²/m is under 0.01 eV. No transition at that point up to 3.0 eV higher has a mean Kane energy of 1 eV. But absorption is strong just above that gap, so the transition across the least direct gap doesn't describe the edge.", "Some polarisation reaches 1 per μm at 2.55 eV, and at 3.44 eV all of them do, a spread of 0.88 eV. The first polarisation lies at 56° from a and the last at 43° from c, 87° apart. In between, the strongest absorption falls back to 0.00 per μm, at 2.97 eV.", "Up to 10 eV, the mean ε₂, smoothed by 0.1 eV, has peaks of 2.7 at 2.7 eV and 4.7 at 7.1 eV.", "The mean index rises by 0.5837 from 656 to 486 nm, for an Abbe number of 2.1, which doesn't count, since the crystal absorbs at or near those wavelengths.", "Sunlight (AM1.5G) offers 5.6 mA/cm² above the band gap of 2.55 eV, of which a film 500 nm thick on a mirror, with no reflection at its front, absorbs 4.6. With only the radiative loss of a perfect absorber with that gap, a film's efficiency would be 9.5%. That is as uncertain as the absorption near the edge.", "The shift exceeds the gap that it corrects, so the strength of the absorption near the edge is uncertain. Where that absorption is strong, the index is uncertain too, even at long wavelengths. In a magnet one shift for all transitions is crude, and those within an ion's own shell, which colour many such crystals, are missing. With Pu, spin–orbit coupling could lower the edge by anything from almost nothing to about 1.2 eV, and no value from this spectrum is corrected for that. If p, d or f levels of Pu form a band edge, spin–orbit coupling mixes them, which can brighten a weak or forbidden transition, though not one that parity forbids, and can shrink the spread between polarisations. r²SCAN misplaces the f levels of Pu, so the transitions from or to them are unreliable.", "The remaining notes are on the crystal's structure and ground state.", "The ground state's moments on plutonium are the spins alone, without the orbital moments that spin–orbit coupling brings. The real moments on plutonium, and their order, may be quite different, or they may vanish.", "The ground state's band edges weren't searched for again with spin–orbit coupling, so its gap with that may be too wide."]}, "run_times": {"this_property": ["HSE06 single point with band energies, 2 runs (32 atoms, 18 k-points, bands at 9 k-points, spin-polarised): 24 to 26 min each on 32 vCPUs (Intel Xeon).", "PBEsol+U single point, 2 runs (32 atoms, 6 k-points, spin-polarised): 56 to 81 s each on 4 vCPUs (Intel Xeon).", "PBEsol+U search for the lowest filling of the orbitals (32 atoms, 6 k-points, spin-polarised, light settings): 4.5 min on 4 vCPUs (Intel Xeon).", "r²SCAN single point with independent-particle optics, 2 runs (32 atoms, 90 k-points, spin-polarised): 6.6 min (1 k-point for the optics, 111 empty bands) and 90 min (180 empty bands, k·p interpolation between the k-points) on 16 vCPUs (Intel Xeon).", "Together these used 53 vCPU-hours."]}}